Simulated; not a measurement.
{"formula": "Sr2Pt4BiSb3", "space_group": "P-4m2", "property": "plasma frequency and Fermi velocity", "method": {"name": "r²SCAN", "program": "The DFT code and BoltzTraP2 26.3.1", "known_error": "In our tests on 28 metals, its plasma frequencies missed the measured ones by 13% in the median and were mostly too high, most of all in the magnets Fe and FeSn, at 1.7 and 2.6 times the measured."}, "notes": ["BoltzTraP2 interpolated the bands from 228 irreducible k-points. The sums over the Fermi surface are at 300 K, without spin–orbit coupling. The plasma frequency is Drude's, unscreened. All electrons are taken to have one mean free path λ, which isn't calculated. Correlations that make electrons heavier are left out."], "values": {"plasma_frequency_eV": 3.95, "rms_fermi_velocity_1e5_m_per_s": 6.05, "resistivity_times_mean_free_path_1e-16_ohm_m2": 21.3, "lowest_plasma_frequency_eV": 2.91, "highest_plasma_frequency_eV": 4.38, "resistivity_times_mean_free_path_along_best_axis_1e-16_ohm_m2": 16.9, "resistivity_times_mean_free_path_along_worst_axis_1e-16_ohm_m2": 44.9}, "structure": {"cell": {"a": 4.733, "c": 10.673}, "sites": [["Sr", "2g", 0, 0.5, 0.2364], ["Pt", "1a", 0, 0, 0], ["Pt", "1b", 0.5, 0.5, 0], ["Pt", "2g", 0, 0.5, 0.6331], ["Bi", "1c", 0.5, 0.5, 0.5], ["Sb", "1d", 0, 0, 0.5], ["Sb", "2g", 0, 0.5, 0.8775]], "relaxed_in": "r²SCAN", "starting_structure": "a calculated one from the Alexandria database"}, "ground_state": {"method": "r²SCAN", "program": "dft", "energy_above_hull_meV_per_atom": 12, "magnetic_order": "none"}, "notes_on_the_results": {"notes": ["The plasma frequency is 4.38 eV in the ab plane and 2.91 along c, with a root mean square of 3.95. On their own k-mesh, these sums have 0.39 states per eV and atom at the Fermi level.", "The resistivity times λ is 16.9 × 10⁻¹⁶ Ω m² in the ab plane and 44.9 along c, with a harmonic mean of 21.3."]}, "run_times": {"this_property": ["r²SCAN single point with band energies (10 atoms, 196 k-points, bands at 40 k-points): 35 s on 4 vCPUs (AMD EPYC).", "r²SCAN single point with band energies, 4 runs (10 atoms, 196 k-points): from 10 s (bands at 98 k-points) to 42 s (bands at 320 k-points) on 16 vCPUs (AMD EPYC), summing to 1.8 min.", "BoltzTraP2, band interpolation and Boltzmann transport, 3 runs (10 atoms, 5 bands): from 5 s (40 irreducible k-points) to 6 s (228 irreducible k-points) on 4 vCPUs (AMD EPYC), summing to 17 s.", "Together these used 32 vCPU-minutes."]}}